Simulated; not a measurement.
{"series": "Core levels after adsorption of oxidants on bare NiAl(110)", "what_changes": "the oxidant", "about": "These values are gathered from the members' own records, and the series may have further members that aren't given here. A pair of members is compared in the methods that have both. The methods disagree on it if two put it in opposite orders, each by more than any stated margin, and it's otherwise too close to tell if one is within that margin. Signs are counted likewise. A percentage is null where the mean size is within the margin. Agreement between methods doesn't show that they're right.", "quantities": [{"quantity": "O 1s binding energy from the Fermi level, in eV", "methods_and_checks": ["Plane-wave PAW DFT in VASP 6.6.1, as the difference of total energies with and without a core hole, corrected on a surface for the hole's periodic images. Each functional takes the same structure, which r²SCAN+rVV10 in our DFT code relaxed, mostly from a learned potential's proposal. Each element's binding energies are tied to one measured line, so the functionals' agreement on their size shows little, and it's their changes between members that test them. The runs have a frozen core, and on our test molecules r²SCAN's 2p shifts of Al, Si, P and S were on average 6 to 7% larger than all-electron PySCF's, by up to 0.6 eV, and some metals' were off by as large a share or more. A small shift whose initial- and final-state parts nearly cancel can be off by a larger one. A member with unlike atoms of an element gives the sort that its note names. Unless the quantity names an element, that atom can be of another element from one member to the next, as the one that binds comes first. Outside metals each face has its own zero, its vacuum level, so a change of binding energy between faces includes that of their potentials, and spectra wouldn't show it as it stands. Members can differ in their site and coverage, and their own records have the known errors."], "members": [{"member": "H2O", "note": "1s of O in H2O, bonded to 2 H, and to Al of the surface; its sort is unchecked against measurements", "r²SCAN": 534.22, "RPBE": 534.09, "PBEsol": 534.09}, {"member": "H2O2", "note": "1s of O in H2O2, bonded to H and O, and to Al of the surface; its sort is unchecked against measurements", "r²SCAN": 533.35, "RPBE": 533.22, "PBEsol": 533.3}, {"member": "O3", "note": "1s of O in O3, bonded to O, and to Al and Ni of the surface; its sort is unchecked against measurements", "r²SCAN": 531.45, "RPBE": 531.41, "PBEsol": 531.61}, {"member": "N2O", "note": "1s of O in N2O, bonded to N, and to Al of the surface; its sort is unchecked against measurements", "r²SCAN": 530.5, "RPBE": 530.56, "PBEsol": 530.74}, {"member": "CO2", "note": "1s of O in CO2, bonded to C, and to Al of the surface; its sort is unchecked against measurements", "r²SCAN": 531.06, "RPBE": 531.07, "PBEsol": 531.23}], "agreement": {"margin": 0.1, "all methods": {"on_each_member's_sign": {"agree": 5, "disagree": 0}, "on_each_pair's_order": {"agree": 10, "disagree": 0}}, "RPBE against r²SCAN": {"on_each_member's_sign": {"agree": 5, "disagree": 0}, "on_each_pair's_order": {"agree": 10, "disagree": 0}, "mean_difference": -0.046, "mean_absolute_difference_as_percent_of_the_mean_size": 0.0, "mean_absolute_difference_in_changes_between_members_as_percent_of_their_mean_size": 5.3}, "PBEsol against r²SCAN": {"on_each_member's_sign": {"agree": 5, "disagree": 0}, "on_each_pair's_order": {"agree": 10, "disagree": 0}, "mean_difference": 0.078, "mean_absolute_difference_as_percent_of_the_mean_size": 0.0, "mean_absolute_difference_in_changes_between_members_as_percent_of_their_mean_size": 9.9}}}, {"quantity": "shift of the named atom's line from the free molecule's, in eV", "methods_and_checks": ["Plane-wave PAW DFT in VASP 6.6.1, as the difference of total energies with and without a core hole, corrected on a surface for the hole's periodic images. Each functional takes the same structure, which r²SCAN+rVV10 in our DFT code relaxed, mostly from a learned potential's proposal. Each element's binding energies are tied to one measured line, so the functionals' agreement on their size shows little, and it's their changes between members that test them. The runs have a frozen core, and on our test molecules r²SCAN's 2p shifts of Al, Si, P and S were on average 6 to 7% larger than all-electron PySCF's, by up to 0.6 eV, and some metals' were off by as large a share or more. A small shift whose initial- and final-state parts nearly cancel can be off by a larger one. A member with unlike atoms of an element gives the sort that its note names. Unless the quantity names an element, that atom can be of another element from one member to the next, as the one that binds comes first. Outside metals each face has its own zero, its vacuum level, so a change of binding energy between faces includes that of their potentials, and spectra wouldn't show it as it stands. Members can differ in their site and coverage, and their own records have the known errors."], "members": [{"member": "H2O", "note": "1s of O in H2O, bonded to 2 H, and to Al of the surface; counted from free H2O's O bonded to 2 H; its sort is unchecked against measurements", "r²SCAN": -0.85, "RPBE": -1.2, "PBEsol": -1.0}, {"member": "H2O2", "note": "1s of O in H2O2, bonded to H and O, and to Al of the surface; counted from free H2O2's O bonded to H and O; its sort is unchecked against measurements", "r²SCAN": -2.7, "RPBE": -3.01, "PBEsol": -2.86}, {"member": "O3", "note": "1s of O in O3, bonded to O, and to Al and Ni of the surface; counted from free O3's O bonded to O; its sort is unchecked against measurements", "r²SCAN": -5.47, "RPBE": -5.55, "PBEsol": -5.36}, {"member": "N2O", "note": "1s of O in N2O, bonded to N, and to Al of the surface; counted from free N2O's O bonded to N; its sort is unchecked against measurements", "r²SCAN": -6.48, "RPBE": -6.46, "PBEsol": -6.27}, {"member": "CO2", "note": "1s of O in CO2, bonded to C, and to Al of the surface; counted from free CO2's O bonded to C; its sort is unchecked against measurements", "r²SCAN": -5.55, "RPBE": -5.57, "PBEsol": -5.39}], "agreement": {"margin": 0.1, "all methods": {"on_each_member's_sign": {"agree": 5, "disagree": 0}, "on_each_pair's_order": {"agree": 9, "disagree": 0, "too_close_to_tell": 1}}, "RPBE against r²SCAN": {"on_each_member's_sign": {"agree": 5, "disagree": 0}, "on_each_pair's_order": {"agree": 9, "disagree": 0, "too_close_to_tell": 1}, "mean_difference": -0.148, "mean_absolute_difference_as_percent_of_the_mean_size": 3.7, "mean_absolute_difference_in_changes_between_members_as_percent_of_their_mean_size": 7.3}, "PBEsol against r²SCAN": {"on_each_member's_sign": {"agree": 5, "disagree": 0}, "on_each_pair's_order": {"agree": 9, "disagree": 0, "too_close_to_tell": 1}, "mean_difference": 0.034, "mean_absolute_difference_as_percent_of_the_mean_size": 3.8, "mean_absolute_difference_in_changes_between_members_as_percent_of_their_mean_size": 7.4}}}, {"quantity": "shift from the substrate's own line, of a surface atom that the species has changed, in eV", "methods_and_checks": ["Plane-wave PAW DFT in VASP 6.6.1, as the difference of total energies with and without a core hole, corrected on a surface for the hole's periodic images. Each functional takes the same structure, which r²SCAN+rVV10 in our DFT code relaxed, mostly from a learned potential's proposal. Each element's binding energies are tied to one measured line, so the functionals' agreement on their size shows little, and it's their changes between members that test them. The runs have a frozen core, and on our test molecules r²SCAN's 2p shifts of Al, Si, P and S were on average 6 to 7% larger than all-electron PySCF's, by up to 0.6 eV, and some metals' were off by as large a share or more. A small shift whose initial- and final-state parts nearly cancel can be off by a larger one. A member with unlike atoms of an element gives the sort that its note names. Unless the quantity names an element, that atom can be of another element from one member to the next, as the one that binds comes first. Outside metals each face has its own zero, its vacuum level, so a change of binding energy between faces includes that of their potentials, and spectra wouldn't show it as it stands. Members can differ in their site and coverage, and their own records have the known errors."], "members": [{"member": "H2O", "note": "2p3/2 of surface Al bonded to 6 Ni and 4 Al, and to O of the species; its sort is unchecked against measurements", "r²SCAN": 0.43, "RPBE": 0.42, "PBEsol": 0.42}, {"member": "H2O2", "note": "2p3/2 of surface Al bonded to 6 Ni and 4 Al, and to O of the species; its sort is unchecked against measurements", "r²SCAN": 0.33, "RPBE": 0.32, "PBEsol": 0.32}, {"member": "O3", "note": "2p3/2 of surface Ni bonded to 6 Al and 3 Ni, and to O of the species; its sort is unchecked against measurements", "r²SCAN": -0.39, "RPBE": -0.38, "PBEsol": -0.37}, {"member": "N2O", "note": "2p3/2 of surface Ni bonded to 6 Al and 3 Ni, and to N of the species; its sort is unchecked against measurements", "r²SCAN": -0.25, "RPBE": -0.25, "PBEsol": -0.24}, {"member": "CO2", "note": "2p3/2 of surface Ni bonded to 6 Al and 3 Ni, and to C of the species; its sort is unchecked against measurements", "r²SCAN": 0.22, "RPBE": 0.2, "PBEsol": 0.19}], "agreement": {"margin": 0.1, "all methods": {"on_each_member's_sign": {"agree": 5, "disagree": 0}, "on_each_pair's_order": {"agree": 9, "disagree": 0, "too_close_to_tell": 1}}, "RPBE against r²SCAN": {"on_each_member's_sign": {"agree": 5, "disagree": 0}, "on_each_pair's_order": {"agree": 9, "disagree": 0, "too_close_to_tell": 1}, "mean_difference": -0.006, "mean_absolute_difference_as_percent_of_the_mean_size": 3.1, "mean_absolute_difference_in_changes_between_members_as_percent_of_their_mean_size": 3.2}, "PBEsol against r²SCAN": {"on_each_member's_sign": {"agree": 5, "disagree": 0}, "on_each_pair's_order": {"agree": 9, "disagree": 0, "too_close_to_tell": 1}, "mean_difference": -0.004, "mean_absolute_difference_as_percent_of_the_mean_size": 4.9, "mean_absolute_difference_in_changes_between_members_as_percent_of_their_mean_size": 5.4}}}]}